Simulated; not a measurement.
{"formula": "Sr6Sc2Al4O15", "space_group": "C2", "property": "point defect", "of": {"defect": "Zr on Sc's site"}, "method": {"name": "DD-RSH-CAM supercell at one k-point, with the atoms held where r²SCAN left them after a search in PBEsol, and corrected for its size", "program": "VASP 6.6.1, with our DFT code for the band gap and the permittivities, and pydefect 0.10.1 for the correction", "known_error": "Seventeen donors' levels were 0.19 eV from measured ones on average, but the six deeper than 0.1 eV were 0.4 off and the worst 1.7."}, "notes": ["Charges from +1 to −1 were calculated, in a supercell of 108 atoms whose images lie 11.7 Å apart. There, at one mean-value k-point, away from Γ, VASP relaxed twelve defect structures with PBEsol, and then, with r²SCAN, the best at each charge that the defect held. A relaxation stops, often at its first step in the second functional, once it is predicted to gain under 4 meV more in the first or 8 meV in the second, and that gain is counted. One that runs out of steps may have up to 50 meV left. The size correction (after Kumagai and Oba) uses a static permittivity of 13.2 to 18.2 by axis.", "VASP then ran DD-RSH-CAM on four of the defect's structures and on the perfect cell, with the atoms held. Those are the states that were stable in r²SCAN or might become so, with any other spin that lay lowest in PBEsol but that neither of the two could hold, and the hybrid hasn't tested any other charge. The valence-band top is the perfect cell's highest level, moved by r²SCAN's step from its k-point to the true top, and the gap of 7.5 eV is DD-RSH-CAM's by our DFT code. DD-RSH-CAM's share of exact exchange falls from 100% at short range to 30% at long range, which is the inverse of the crystal's electronic permittivity, and is half way between at 0.3 Å.", "Where Zr has a partly filled d or f shell, its levels are less sure, since its structures and spins come from semilocal functionals, and a hybrid too can misplace such a shell.", "Each charge's spin was chosen at a k-point that splits degenerate levels, and in PBEsol unless another came close there, so a higher one may be the true one. Only the nearest neighbours are listed, so longer bonds may be left out.", "In our tests on nine oxides of Zn, Cd or main-group metals, DD-RSH-CAM's gap was always wider than the measured one, by 0.7 eV on average. So this gap may be too wide, and levels may lie nearer one edge or both than is given.", "The remaining notes are on the crystal's structure and ground state.", "The gap in r²SCAN is typically 20 to 30% too narrow, by our tests."], "caution": "Some of these results are doubtful; see the notes after them.", "values": {"host_band_gap_eV": 7.46, "stable_charges": [1, -1], "transition_levels": [{"charges": "+1/-1", "above_valence_band_eV": 6.51, "below_conduction_band_eV": 0.95}]}, "structure": {"cell": {"a": 17.215, "b": 5.626, "c": 7.559, "beta": 91.33}, "sites": [["Sr", "2a", 0, 0, 0], ["Sr", "2b", 0, 0.9401, 0.5], ["Sr", "4c", 0.1621, 0.5464, 0.9722], ["Sr", "4c", 0.1736, 0.5268, 0.4983], ["Sc", "4c", 0.1583, 0.0263, 0.2489], ["Al", "4c", 0.0153, 0.5007, 0.2283], ["Al", "4c", 0.1923, 0.0352, 0.7552], ["O", "2a", 0, 0.4846, 0], ["O", "4c", 0.0549, 0.2225, 0.2779], ["O", "4c", 0.0707, 0.6064, 0.6894], ["O", "4c", 0.0874, 0.7222, 0.2537], ["O", "4c", 0.1401, 0.03, 0.9535], ["O", "4c", 0.1616, 0.0296, 0.5303], ["O", "4c", 0.2383, 0.3012, 0.2278], ["O", "4c", 0.2472, 0.3006, 0.7664]], "relaxed_in": "r²SCAN", "starting_structure": "a guess, made by putting other elements into another crystal's structure, and relaxing or resizing it with learned potentials"}, "ground_state": {"method": "r²SCAN", "program": "our DFT code", "energy_above_hull_meV_per_atom": 0, "magnetic_order": "none"}, "notes_on_the_results": {"notes": ["As the Fermi level rises through the gap, the defect's charge goes from +1 to −1. (+1/−1) lies 6.51 eV above the valence-band top and 0.95 eV below the conduction-band bottom. It takes more than one electron at once (negative U), and there the charge 0 lies 0.17 eV higher.", "Counting from the valence-band top, the study from r²SCAN's energies, in HSE06's gap of 5.8 eV, has (+1/0) at 4.76 eV; (0/−1) unsettled at 5.64 eV. That puts (+1/0) 1.01 eV below HSE06's conduction-band bottom. That study's energy at a charge of 0 isn't plain r²SCAN's, whose self-interaction tends to spread a carrier. The trapped electron's energy is taken from its orbital, as calculated in the same structure without that carrier. Not all of that study's levels are settled.", "At a charge of +1, it has 6 O at 2.07 to 2.20 Å, where Sc had 6 O at 2.07 to 2.25 Å. At a charge of −1, it has 6 O at 2.05 to 2.22 Å, where Sc had 6 O at 2.07 to 2.25 Å, and one O atom has moved 1.3 Å away from the defect's site.", "With self-interaction taken out, the study in r²SCAN traps an electron 1.01 eV from the conduction-band bottom, at a charge of 0. Methods can differ by half an eV or more on such a carrier, even on one structure."]}, "run_times": {"this_property": ["Our DFT code, r²SCAN DFPT permittivity and Born charges with their ground state (27 atoms, 24 k-points, further k-points of its own for the field's response): 16 s on 16 vCPUs (AMD EPYC).", "Our DFT code, RPA@r²SCAN dielectric matrix at one q-point with its ground state (27 atoms, 3 k-points, 1,527 empty bands, 150 eV screening cutoff): 4.3 min on 16 vCPUs (Intel Xeon).", "Our DFT code, DD-RSH-CAM single point (27 atoms, 15 k-points): 3.4 min on 16 vCPUs (Intel Xeon).", "Our DFT code, DD-RSH-CAM's screened stand-in single point with band energies (27 atoms, 15 k-points, bands at 2 k-points): 93 s on 16 vCPUs (Intel Xeon).", "Our DFT code, r²SCAN single point (27 atoms, 24 k-points): 25 s on 4 vCPUs (Intel Xeon).", "Our DFT code, HSE06 single point with band energies (27 atoms, 15 k-points, bands at 2 k-points): 97 s on 16 vCPUs (Intel Xeon).", "Our DFT code, r²SCAN single point with band energies (27 atoms, 50 k-points, bands at 4 k-points): 13 s on 16 vCPUs (Intel Xeon).", "Our DFT code, r²SCAN DFPT Γ-point phonons, permittivity and Born charges with their ground state (27 atoms, 24 k-points, further k-points of its own for the field's response): 82 s on 16 vCPUs (Intel Xeon).", "pydefect, finite-size charge corrections, 21 runs: 2 to 3 s each on 4 vCPUs (Intel Xeon), summing to 47 s.", "Its runs, timed or not, include those on the perfect crystal, and the semilocal search for the defect's structures."]}}